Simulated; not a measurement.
{"formula": "HfTa2N4", "space_group": "Cmcm", "property": "Bader charges", "method": {"name": "r²SCAN, with Bader's analysis of the density", "program": "our DFT code", "known_error": "In our tests on over 100 crystals, our DFT code's and VASP's mean charges of an element differed by 0.01 e in the median, and by about 0.3 e at most, in perchlorates, where our DFT code's match a calculation with all the electrons."}, "notes": ["Sites are numbered by element in the order of the structure's list, and are given only where an element's atoms differ by 0.05 e or more.", "A Bader charge is not an oxidation state: in a salt it's usually smaller, and in an alloy it also counts how the atoms share the space.", "Our own script averages the atoms' charges, and gives any maximum of the density on a bond between two like atoms of a non-metal or metalloid to those atoms.", "Electrons between the atoms, as in an electride, count as an atom's unless the density has a maximum there.", "The values leave out spin–orbit coupling."], "values": {"mean_charges_e": {"Hf": 2.36, "Ta": 2.35, "N": -1.77}, "charges_of_unlike_sites_e": {"N1": -1.77, "N2": -1.73, "N3": -1.78}, "mean_basin_volumes_Å3": {"Hf": 10.4, "Ta": 10.3, "N": 11.7}}, "structure": {"cell": {"a": 3.015, "b": 10.073, "c": 10.223}, "sites": [["Hf", "4c", 0, 0.1259, 0.25], ["Ta", "8f", 0, 0.3718, 0.0729], ["N", "4a", 0, 0, 0], ["N", "4c", 0, 0.4691, 0.25], ["N", "8f", 0, 0.2745, 0.6195]], "relaxed_in": "r²SCAN", "starting_structure": "a calculated one from the Alexandria database"}, "ground_state": {"method": "r²SCAN", "program": "our DFT code", "energy_above_hull_meV_per_atom": 59, "magnetic_order": "none"}, "run_times": {"this_property": ["Our DFT code, r²SCAN single point with Bader charges (14 atoms, 640 k-points): 15 s on 16 vCPUs (AMD EPYC)."]}}